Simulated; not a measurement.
{"material": "amorphous SiO₂/largely crystalline HfO₂ with an oxide layer of 50% Bi and 50% Sc, at 3.6×10¹⁴ cations/cm²", "family": "thinner and thicker dipole layers between amorphous silica and largely crystalline hafnia", "design": {"dopant": "Sc", "codopant": "Bi", "share": 50, "cations": 4}, "added_cations_1e14_per_cm2": {"Bi": 1.81, "Sc": 1.81}, "method": "Learned potentials made this structure. NEP89 quenched the two films, and PET-MAD relaxed them, and then, with every mass set to 25 u, melted the middle of the stack at 5000 K, held it at 3200 K for 4.5 ps, cooled it to 1400 K in 9 ps and then to 100 K, and relaxed it. r²SCAN at 500 eV (PAW, Γ point, dipole correction) then relaxed it for up to 12 steps, towards 0.12 eV/Å. Atoms tagged 0 stayed where the potentials put them, and those tagged 2 moved as one body. The undoped stacks' and crystalline oxides' values were calculated beforehand in the DFT code, with the same PAW files. A threshold shift is the vacuum step of a blank, which is the same stack with a layer of HfO₂, less this stack's. The blank's layer has as many cations as this one. What HSE06 adds to the blank is taken from a blank with eight. No cell was tested for whether bonds still join the silica to the hafnia.", "check_against_measurements": "At this dose the method failed its check. With La, Al and Y, mean shifts from the blank were 0.165 V off, where predicting no shift gives 0.166, though the three came out in the measured order. From the stack with no layer, which wasn't the check's zero, they were 0.05 V off. The measured values were interpolated or scaled from other doses, and the other elements and quantities are unchecked at this one. No measured shift was compared for Bi. Measured with Sc alone, in other stacks: −0.05 V for a whole film of its oxide, with fixed charge taken out (Adachi et al., ECS Transactions 11(4), 157, 2007).", "limits": "There is no silicon channel, gate metal or fixed charge, and the layer was put at the interface by hand. The potentials have no explicit long-range electrostatics. PET-MAD's energies favour large dipoles more than r²SCAN's do, so it probably exaggerates differences between layers. The slab's free faces can set its gap. The melt's height is fixed by an assumed volume for each oxide, which the added thickness mostly repeats.", "note": "This is one small glass. Its step scatters from glass to glass by 0.6 to 1.2 V, depending on the layer, so only the mean of many is a prediction. A state's shares are as the DFT code divides it among the atoms, and another division would give other shares.", "zero_of_the_shifts": "The blank only adds HfO₂ to HfO₂, which should shift nothing, yet its vacuum step lies 0.21 ± 0.05 V from that of the stack with no layer, for an unknown cause. So the zero of these shifts is unsure by about that much, and those from the blank were mostly more negative than the measured ones.", "threshold_shift_of_all_cells_V": {"mean": -0.332, "standard_error": 0.062, "cells": 126, "mean_from_the_stack_with_no_layer": -0.119}, "r2SCAN": {"vacuum_step_hafnia_less_silica_eV": -1.235, "slab_gap_eV": 3.85, "highest_filled_state_shares": {"O": 0.83, "Si": 0.0, "Hf": 0.05, "Sc": 0.0, "Bi": 0.11}, "lowest_empty_state_shares": {"O": 0.37, "Si": 0.01, "Hf": 0.05, "Sc": 0.12, "Bi": 0.45}, "threshold_shift_V": -0.618, "largest_force_left_eV_per_angstrom": 0.114, "dopants": {"Bi": {"effective_coordination_number": 4.3, "oxygen_bond_angstrom": 2.219, "share_of_its_oxygens_on_Si": 0.11, "share_of_its_oxygens_on_Hf": 0.89}, "Sc": {"effective_coordination_number": 4.49, "oxygen_bond_angstrom": 2.066, "share_of_its_oxygens_on_Si": 0.44, "share_of_its_oxygens_on_Hf": 0.67}}, "Si_O_Si_bridges": 46, "oxygens_on_one_Si": 4, "O_O_bonds": 0}, "structure_from_the_learned_potentials": {"cell_angstrom": [10.5, 10.5, 28.0], "elements": "O O O O Si O Si O O O O O Si O O Si Si Si O Si Si O O O Si O Si O O Si O O O Si O O O O O Si Si O O Si O O O O O Si Si O O O O O O Si Si O Si O O O Si Si O O Si O O Si O O Hf Hf O O O O O O O O O Hf Hf O Hf O Hf Hf Hf Hf O O Hf O Hf O O O O O O O O Hf Hf O Hf Hf Hf O O O Hf O O O O O O Hf O Hf O O O O O O Hf Hf O O O Hf O O O O Hf Hf O O Sc O Bi O O O Sc Bi", "tags": "1011000011011110101110010000111011011111000100010111010000001110010100101121121211222112121112222122121112122222112222212112111112122121111222121111111111", "positions_angstrom": [[4.623, 7.527, 10.6], [8.443, 6.073, 7.89], [6.518, 4.901, 12.88], [5.101, 10.124, 11.828], [9.724, 2.888, 8.371], [2.887, 0.908, 8.076], [4.263, 3.494, 7.044], [10.034, 6.24, 5.88], [0.826, 9.433, 10.138], [2.229, 0.806, 12.809], [4.219, 4.968, 6.377], [9.951, 6.522, 10.291], [3.563, 1.775, 9.299], [3.267, 5.145, 10.556], [1.254, 5.669, 12.254], [7.697, 0.242, 5.901], [1.503, 1.776, 11.742], [8.454, 5.959, 6.257], [7.436, 1.111, 11.384], [2.548, 4.722, 11.971], [5.179, 4.394, 13.782], [3.634, 6.554, 8.239], [2.22, 6.694, 6.074], [10.364, 1.49, 11.72], [1.938, 1.7, 6.989], [7.77, 4.581, 5.667], [6.352, 8.117, 6.161], [4.83, 7.526, 6.016], [7.759, 5.22, 10.388], [6.078, 0.418, 10.758], [8.534, 3.343, 11.972], [3.028, 2.708, 6.288], [8.91, 8.834, 9.091], [8.997, 5.584, 9.354], [8.655, 2.882, 7.184], [9.072, 2.021, 9.579], [5.326, 7.935, 13.177], [3.781, 4.749, 13.009], [2.364, 1.651, 10.371], [8.863, 1.968, 11.186], [7.491, 9.409, 8.544], [9.236, 10.458, 5.458], [0.541, 7.594, 7.975], [1.58, 8.453, 11.207], [6.641, 9.567, 5.429], [3.904, 3.24, 8.636], [10.012, 4.357, 9.006], [6.589, 9.754, 9.804], [6.643, 8.289, 7.744], [3.473, 6.607, 9.85], [7.888, 4.838, 12.002], [2.91, 8.833, 12.049], [7.672, 0.173, 7.535], [0.37, 7.981, 12.213], [0.144, 10.117, 7.742], [0.609, 8.67, 5.574], [5.844, 3.1, 6.873], [0.024, 8.908, 8.823], [0.727, 7.261, 6.374], [7.322, 1.73, 5.349], [10.381, 6.452, 11.878], [1.804, 3.307, 12.119], [2.072, 7.318, 10.175], [1.306, 0.767, 5.817], [0.179, 10.134, 6.112], [4.537, 8.508, 11.927], [0.671, 2.4, 7.79], [9.058, 5.842, 12.625], [3.73, 6.478, 6.641], [7.495, 7.1, 5.615], [5.011, 1.361, 9.962], [7.357, 3.101, 6.255], [5.606, 2.793, 16.749], [0.136, 3.397, 17.007], [7.386, 7.166, 22.223], [9.041, 2.013, 17.361], [4.986, 5.128, 15.227], [8.533, 1.917, 22.651], [8.061, 3.966, 17.714], [8.86, 3.668, 20.838], [7.496, 0.574, 16.804], [10.246, 8.918, 19.03], [3.283, 5.413, 22.648], [0.886, 3.664, 20.645], [0.846, 8.916, 22.603], [0.972, 0.134, 18.575], [6.7, 1.795, 15.336], [8.535, 8.915, 22.651], [1.361, 3.752, 18.534], [6.134, 3.669, 20.638], [3.658, 8.995, 17.185], [3.634, 1.842, 17.17], [1.224, 7.187, 18.485], [7.386, 3.667, 22.224], [3.289, 8.92, 22.647], [6.093, 8.918, 22.592], [4.725, 8.919, 21.118], [8.472, 2.515, 15.403], [9.977, 8.917, 21.129], [3.288, 1.917, 22.647], [10.356, 5.439, 18.811], [3.605, 3.667, 20.83], [4.892, 0.166, 17.035], [8.049, 6.828, 17.701], [10.086, 0.15, 17.033], [3.609, 7.167, 20.838], [3.006, 3.788, 17.032], [4.725, 1.919, 21.117], [7.388, 0.166, 22.224], [0.844, 1.918, 22.606], [9.976, 1.918, 21.13], [2.138, 3.665, 22.228], [6.32, 0.246, 18.497], [7.993, 8.533, 15.457], [8.858, 7.17, 20.833], [6.088, 5.418, 22.595], [2.138, 7.167, 22.228], [6.135, 7.165, 20.636], [0.887, 7.17, 20.644], [2.439, 5.518, 18.684], [3.608, 0.17, 20.831], [7.545, 1.853, 18.903], [2.26, 1.903, 18.675], [2.143, 0.166, 22.229], [2.296, 8.91, 18.721], [6.348, 7.39, 18.472], [3.454, 9.563, 14.877], [10.251, 1.844, 19.056], [4.929, 1.929, 19.009], [0.841, 5.421, 22.596], [5.35, 7.712, 16.688], [8.531, 5.42, 22.647], [4.722, 5.416, 21.12], [3.938, 5.543, 16.945], [6.092, 1.92, 22.591], [4.942, 8.924, 18.962], [5.341, 5.432, 18.527], [6.357, 3.46, 18.539], [7.496, 9.094, 18.568], [8.861, 0.167, 20.838], [0.887, 0.166, 20.648], [6.136, 0.166, 20.638], [8.984, 8.808, 17.138], [9.972, 5.42, 21.123], [0.031, 7.502, 16.873], [2.767, 7.163, 16.814], [6.15, 8.64, 14.876], [6.028, 0.129, 14.401], [1.595, 0.108, 14.884], [5.398, 2.749, 13.896], [2.292, 0.111, 16.973], [3.084, 1.683, 15.149], [4.219, 0.745, 13.755], [9.368, 5.372, 16.774]]}, "structure_after_r2SCAN": {"cell_angstrom": [10.5, 10.5, 28.0], "elements": "O O O O Si O Si O O O O O Si O O Si Si Si O Si Si O O O Si O Si O O Si O O O Si O O O O O Si Si O O Si O O O O O Si Si O O O O O O Si Si O Si O O O Si Si O O Si O O Si O O Hf Hf O O O O O O O O O Hf Hf O Hf O Hf Hf Hf Hf O O Hf O Hf O O O O O O O O Hf Hf O Hf Hf Hf O O O Hf O O O O O O Hf O Hf O O O O O O Hf Hf O O O Hf O O O O Hf Hf O O Sc O Bi O O O Sc Bi", "tags": "1011000011011110101110010000111011011111000100010111010000001110010100101121121211222112121112222122121112122222112222212112111112122121111222121111111111", "positions_angstrom": [[4.547, 7.525, 10.592], [8.443, 6.073, 7.89], [6.447, 4.964, 12.782], [5.022, 10.11, 11.76], [9.724, 2.888, 8.371], [2.887, 0.908, 8.076], [4.263, 3.494, 7.044], [10.034, 6.24, 5.88], [0.809, 9.462, 10.133], [2.203, 0.832, 12.687], [4.219, 4.968, 6.377], [9.914, 6.536, 10.273], [3.539, 1.791, 9.293], [3.144, 5.142, 10.504], [1.187, 5.724, 12.263], [7.697, 0.242, 5.901], [1.435, 1.824, 11.679], [8.454, 5.959, 6.257], [7.388, 1.12, 11.365], [2.446, 4.755, 11.937], [5.112, 4.504, 13.696], [3.634, 6.554, 8.239], [2.22, 6.694, 6.074], [10.308, 1.497, 11.702], [1.938, 1.7, 6.989], [7.77, 4.581, 5.667], [6.352, 8.117, 6.161], [4.83, 7.526, 6.016], [7.727, 5.208, 10.336], [6.039, 0.412, 10.741], [8.474, 3.357, 11.942], [3.028, 2.708, 6.288], [8.907, 8.835, 9.089], [8.985, 5.577, 9.342], [8.655, 2.882, 7.184], [9.045, 2.029, 9.567], [5.267, 7.944, 13.142], [3.698, 4.804, 12.944], [2.303, 1.751, 10.314], [8.81, 1.979, 11.169], [7.491, 9.409, 8.544], [9.236, 10.458, 5.458], [0.541, 7.594, 7.975], [1.522, 8.461, 11.207], [6.641, 9.567, 5.429], [3.904, 3.24, 8.636], [10.012, 4.357, 9.006], [6.573, 9.762, 9.789], [6.643, 8.289, 7.744], [3.403, 6.61, 9.837], [7.833, 4.856, 11.95], [2.839, 8.818, 12.07], [7.672, 0.173, 7.535], [0.281, 8.017, 12.186], [0.144, 10.117, 7.742], [0.609, 8.67, 5.574], [5.844, 3.1, 6.873], [0.024, 8.908, 8.823], [0.727, 7.261, 6.374], [7.322, 1.73, 5.349], [10.312, 6.484, 11.864], [1.681, 3.351, 12.094], [2.011, 7.339, 10.162], [1.306, 0.767, 5.817], [0.179, 10.134, 6.112], [4.458, 8.512, 11.909], [0.671, 2.4, 7.79], [8.988, 5.863, 12.589], [3.73, 6.478, 6.641], [7.495, 7.1, 5.615], [4.972, 1.37, 9.966], [7.357, 3.101, 6.255], [5.611, 2.986, 16.558], [0.1, 3.684, 16.795], [7.342, 7.441, 22.015], [9.021, 2.294, 17.157], [4.951, 5.298, 15.104], [8.49, 2.192, 22.442], [8.023, 4.246, 17.496], [8.816, 3.943, 20.63], [7.546, 0.734, 16.645], [10.194, 9.207, 18.818], [3.24, 5.688, 22.44], [0.843, 3.939, 20.437], [0.804, 9.191, 22.395], [0.952, 0.406, 18.383], [6.668, 1.916, 15.186], [8.492, 9.19, 22.443], [1.329, 4.015, 18.32], [6.091, 3.944, 20.43], [3.636, 9.235, 17.035], [3.607, 2.101, 16.973], [1.164, 7.468, 18.269], [7.343, 3.941, 22.016], [3.246, 9.195, 22.439], [6.05, 9.193, 22.384], [4.682, 9.194, 20.909], [8.4, 2.717, 15.207], [9.934, 9.192, 20.92], [3.245, 2.192, 22.438], [10.322, 5.718, 18.58], [3.562, 3.941, 20.622], [4.908, 0.412, 16.811], [8.023, 7.097, 17.538], [10.12, 0.439, 16.797], [3.566, 7.442, 20.63], [2.989, 4.039, 16.845], [4.682, 2.193, 20.909], [7.346, 0.44, 22.016], [0.801, 2.193, 22.397], [9.933, 2.192, 20.922], [2.095, 3.94, 22.019], [6.296, 0.507, 18.31], [7.925, 8.739, 15.3], [8.815, 7.445, 20.624], [6.045, 5.692, 22.387], [2.095, 7.441, 22.02], [6.092, 7.44, 20.428], [0.844, 7.444, 20.436], [2.405, 5.792, 18.479], [3.565, 0.444, 20.622], [7.514, 2.129, 18.68], [2.229, 2.171, 18.474], [2.1, 0.441, 22.021], [2.258, 9.165, 18.562], [6.324, 7.635, 18.303], [3.47, 9.729, 14.785], [10.223, 2.123, 18.844], [4.892, 2.191, 18.802], [0.798, 5.696, 22.388], [5.279, 7.883, 16.54], [8.488, 5.694, 22.439], [4.679, 5.691, 20.911], [3.881, 5.831, 16.785], [6.049, 2.194, 22.383], [4.916, 9.195, 18.763], [5.296, 5.683, 18.35], [6.323, 3.726, 18.326], [7.45, 9.344, 18.406], [8.818, 0.441, 20.63], [0.844, 0.44, 20.44], [6.093, 0.441, 20.43], [8.915, 9.14, 16.952], [9.929, 5.695, 20.915], [-0.027, 7.817, 16.664], [2.694, 7.442, 16.629], [6.077, 8.814, 14.757], [6.005, 0.272, 14.199], [1.559, 0.219, 14.768], [5.322, 2.86, 13.793], [2.306, 0.351, 16.824], [3.007, 1.859, 14.968], [4.182, 0.899, 13.628], [9.316, 5.674, 16.559]]}, "run_times": ["melt and quench of 2 cells with the learned potential PET-MAD, 64 runs (154 atoms): 2,175 to 4,203 s each on 4 vCPUs (AMD EPYC, Intel Xeon).", "r²SCAN relaxation, 128 runs (154 atoms): 75 to 1,168 s each on 16 vCPUs (AMD EPYC, Intel Xeon).", "HSE06 single point, 4 runs (154 atoms): 345 to 671 s each on 16 vCPUs (AMD EPYC, Intel Xeon)."]}